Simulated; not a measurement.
{"formula": "NbNi4Rh", "space_group": "F-43m", "property": "Bader charges", "method": {"name": "r²SCAN, with Bader's analysis of the density", "program": "our DFT code", "known_error": "In our tests on over 100 crystals, our DFT code's and VASP's mean charges of an element differed by 0.01 e in the median, and by about 0.3 e at most, in perchlorates, where our DFT code's match a calculation with all the electrons."}, "notes": ["A Bader charge is not an oxidation state: in a salt it's usually smaller, and in an alloy it also counts how the atoms share the space.", "Our own script averages the atoms' charges, and gives any maximum of the density on a bond between two like atoms of a non-metal or metalloid to those atoms.", "Electrons between the atoms, as in an electride, count as an atom's unless the density has a maximum there."], "caution": "The crystal's structure or ground state is in some doubt; see the notes after the results.", "structure": {"cell": {"a": 6.609}, "sites": [["Nb", "4a", 0, 0, 0], ["Ni", "16e", 0.6241, 0.6241, 0.6241], ["Rh", "4c", 0.25, 0.25, 0.25]], "relaxed_in": "r²SCAN", "starting_structure": "a calculated one from the Open Quantum Materials Database"}, "values": {"mean_charges_e": {"Nb": 1.44, "Ni": -0.23, "Rh": -0.52}, "mean_basin_volumes_Å3": {"Nb": 12.7, "Ni": 10.9, "Rh": 16.1}}, "ground_state": {"method": "r²SCAN", "program": "our DFT code", "energy_above_hull_meV_per_atom": 0, "magnetic_order": "ferromagnetic"}, "notes_on_the_results": {"notes": ["The remaining notes are on the crystal's structure and ground state.", "DFT often gives a metal weak moments that the real one lacks, so this one's may not be real.", "The ground state leaves out spin–orbit coupling, which is strong on Rh, and can change or remove the moments, and with them the order and any gap."]}, "run_times": {"this_property": ["Our DFT code, r²SCAN single point with Bader charges (6 atoms, 12×12×12 k-mesh, spin-polarised): 34 s on 4 vCPUs (AMD EPYC)."]}}